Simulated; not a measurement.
{"formula": "Sr4Cu6F19", "space_group": "I23", "property": "relaxed structure and formation energy", "method": {"name": "r²SCAN", "program": "dft", "known_error": "On oxides and halides in our tests, it missed measured formation enthalpies by 0.07 eV per atom and volumes by 1% on average. Its competing phases and elements may have used any of our builds. Put on one zero, their energies agreed within 0.13 meV per atom in nine of ten, but about one magnetic run in fifty ended in another state."}, "notes": ["A learned potential took the relaxation's first steps, and DFT finished it. No distortion of lower symmetry was looked for, except any that an order of spins or orbitals brings, so the crystal may be unstable against one.", "The hull is built from a list of measured and predicted phases of these elements, in the same method. Most of those were relaxed by a learned potential and then loosely by DFT, which in a few left the potential's cell as it was.", "In our tests the cohesive energies of 22 transition metals missed by 0.4 eV per atom on average, and a compound carries its elements' errors in proportion.", "The states at the Fermi level are averaged over about 0.1 eV.", "A label such as F1 counts that element's sites, in the structure's order.", "The formation energy is relative to fcc Sr (ferromagnetic in r²SCAN, unlike the real metal; the moments lower that metal by about 8 meV per Sr atom), fcc Cu and F₂ molecules.", "Our list of phases has no other structure of this formula, so none was compared.", "Without a U, r²SCAN can turn an insulating oxide or halide with moments into a metal.", "r²SCAN can give a metal moments that are too large, or that the real one lacks, and can choose the wrong order."], "structure": {"cell": {"a": 9.042}, "sites": [["Sr", "8c", 0.1612, 0.1612, 0.1612], ["Cu", "12e", 0.1697, 0.5, 0], ["F", "2a", 0, 0, 0], ["F", "12d", 0.331, 0, 0], ["F", "24f", 0.0513, 0.2961, 0.6861]], "relaxed_in": "r²SCAN", "before_relaxation": {"source": "a calculated one from the Alexandria database", "space_group": "I23", "cell": {"a": 9.182}, "sites": [["Sr", "8c", 0.1607, 0.1607, 0.1607], ["Cu", "12e", 0.167, 0.5, 0], ["F", "2a", 0, 0, 0], ["F", "12d", 0.3265, 0, 0], ["F", "24f", 0.0515, 0.2968, 0.6832]]}}, "values": {"formation_energy_eV_per_atom": -2.772, "energy_above_hull_meV_per_atom": 41, "cohesive_energy_eV_per_atom": 4.4, "band_gap_eV": 0.0, "states_at_fermi_level_per_eV_per_atom": 0.27, "unenhanced_sommerfeld_coefficient_mJ_per_K2_per_mol_of_atoms": 0.64, "density_g_per_cm3": 4.91, "volume_Å3_per_atom": 12.74, "magnetic_order": "ferromagnetic", "kind_of_order_is_decided_in_this_method": true, "net_moment_μB_per_formula_unit": 5.0, "dimensions_of_bonding": 3, "is_polar": false, "nearest_neighbours_Å": {"Cu–F": 1.91, "Sr–F": 2.53}, "neighbours": {"Sr": "10 F at 2.53 to 2.66 Å", "Cu": "6 F (2 at 1.91, 2 at 2.09 and 2 at 2.17 Å) [CuF₆ octahedron, uneven bonds, angles 80 to 114°]", "F1": "4 Sr at 2.53 Å", "F2": "2 Cu at 2.17 Å (90° apart) and 2 Sr at 2.57 Å", "F3": "2 Cu at 1.91 and 2.09 Å (114° apart) and 2 Sr at 2.64 and 2.66 Å"}, "shortest_distances_of_other_pairs_Å": {"Cu–Cu": 3.07, "Sr–Cu": 3.39}, "lowest_mixture_of_other_formulas": [{"formula": "SrCuF4", "space_group": "I4/mcm", "share_of_atoms": 0.828, "formation_energy_eV_per_atom": -3.055, "structure_is_from": "the Materials Project"}, {"formula": "CuF2", "space_group": "P2_1/c", "share_of_atoms": 0.155, "formation_energy_eV_per_atom": -1.833, "structure_is_from": "the Materials Project"}, {"formula": "Cu", "share_of_atoms": 0.017}], "energy_above_that_mixture_meV_per_atom": 41}, "notes_on_the_results": {"notes": ["Through its 10 F, Sr shares faces with 3 Cu, edges with 3 Sr and 3 Cu, and corners with 6 Sr and 3 Cu. Through its 6 F, Cu shares faces with 2 Sr, edges with 2 Sr and 1 Cu, and corners with 2 Sr and 4 Cu (Cu–F–Cu 114°).", "Its Fermi level lies about 0.2 eV above a gap of about 0.7 eV, with 1 electron between them for every 29 atoms."]}, "run_times": {"relaxation_and_ground_state": ["The learned potential PET-MAD, first guess at the structure, which DFT may not use (29 atoms): 11 s on 4 vCPUs (AMD EPYC).", "r²SCAN single point, 2 runs (29 atoms): 30 s (3×3×3 k-mesh, spin-polarised) and 38 s (5×5×5 k-mesh, light settings) on 4 vCPUs (Intel Xeon).", "r²SCAN single point, 13 runs (spin-polarised): from 14 s (29 atoms, 256 k-points) to 3.0 min (116 atoms, 32 k-points, light settings) on 16 vCPUs, summing to 14 min.", "r²SCAN relaxation (29 atoms, 5×5×5 k-mesh, spin-polarised, 6 steps): 46 s on 16 vCPUs (Intel Xeon).", "r²SCAN single point with band energies, 2 runs (29 atoms, 256 k-points, spin-polarised): 45 s (bands at 9 k-points) and 79 s (bands at 59 k-points) on 16 vCPUs (Intel Xeon).", "Together these used 4.6 vCPU-hours."]}}